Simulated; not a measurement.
{"formula": "ScTiAg4Al2", "space_group": "P4/mmm", "property": "optical response and colour of a metal", "method": {"name": "r²SCAN", "program": "dft", "known_error": "In our tests on 21 metals, its reflectance near 633 nm missed the measured one by 4 percentage points in the median, but by 19 to 28 in copper, TiN and AuAl₂, and in an earlier test by 38 in VN."}, "notes": ["The spectrum is that of independent particles, without local fields or spin–orbit coupling. The free electrons' damping isn't calculated, but taken as 0.1 eV. The transitions between bands are smeared by 0.1 eV, and their lifetimes, which would smooth peaks and dips, are left out.", "A reflectance is a flat surface's at normal incidence, and the colour is that of its mirror reflection in daylight. They and ε are means over polarisations. The film is free-standing and has that mean ε, and the sunlight is AM1.5G. The sphere is far smaller than the wavelength, and a value for a range is a mean over photon energy. The dip is the lowest clear local minimum from 390 to 750 nm, and its place is only rough.", "r²SCAN puts the filled d bands of Ag too high, so any transitions from them begin too low, in a true metal by some tenths of an eV.", "The lowest plasmon is taken as the first energy at which ε₁ rises through zero with an ε₂ under 2, or under 5 if that zero is sharp. The strongest peak of energy loss can lie far higher. Over 8 eV ε₁ often grazes zero, so the plasmon can be many eV wide, and another zero could have counted. Its energy hasn't been tested against measurement."], "values": {"unscreened_plasma_energy_of_free_electrons_eV": 3.95, "polarisation_of_plasmon_and_onset": "none, as they are those of the mean ε", "lowest_plasmon_eV": 12.55, "interband_onset_eV": null, "reflectance_percent": {"450 nm": 41, "550 nm": 43, "633 nm": 41, "650 nm": 42}, "permittivity_at_633_nm": {"ε1": 4.3, "ε2": 13}, "dip_in_reflectance": {"wavelength_nm": 460, "reflectance_percent": 41}, "interband_ε2": {"0.5 eV": 31, "0.75 eV": 21, "1 eV": 22, "1.25 eV": 26, "1.5 eV": 18, "2 eV": 12, "3 eV": 17, "5 eV": 8.4}, "colour_CIELAB": {"L*": 71, "a*": -1, "b*": 0, "C*": 1}, "sunlight_absorbed_by_an_opaque_piece_percent": 50, "daylight_through_a_10_nm_film_percent": 32, "width_of_hyperbolic_range_eV": 0.0, "absorption_of_a_small_sphere_in_water_um2_per_um3": {"400 to 700 nm": 13, "700 to 1350 nm": 6.9}, "mean_interband_ε2_from_800_to_2500_nm": 23}, "structure": {"cell": {"a": 4.559, "c": 6.542}, "sites": [["Sc", "1a", 0, 0, 0], ["Ti", "1d", 0.5, 0.5, 0.5], ["Ag", "4i", 0, 0.5, 0.2581], ["Al", "1b", 0, 0, 0.5], ["Al", "1c", 0.5, 0.5, 0]], "relaxed_in": "r²SCAN", "starting_structure": "a calculated one from the Open Quantum Materials Database"}, "ground_state": {"method": "r²SCAN", "program": "dft", "energy_above_hull_meV_per_atom": 90, "magnetic_order": "none"}, "notes_on_the_results": {"notes": ["The free electrons' plasma energy is 3.95 eV (4.0 across c and 3.9 along c). The mean ε₁ first rises through zero at 0.89 eV, but with an ε₂ of 22 that is too damped to count as a plasmon. The lowest zero that is sharp, or has little loss, is the plasmon at 12.55 eV.", "Up to 8 eV, the mean ε₂ of the transitions between bands has local peaks of 26 at 1.2 eV and 18 at 3.2 eV. It is already over 1 at 0.3 eV, the lowest energy that is looked at, so no onset is given. A clear window, in which it stays under 1 just above the plasmon, is looked for only where the plasmon lies under 5 eV.", "The absorption of a small sphere of it in water has no strong, clear peak between 0.5 and 5 eV, but rises to 62 μm² per μm³ by 5 eV. The sphere's plasmon needs ε₁ near −3.5 and a small ε₂.", "From 3.27 eV to 3.88 eV, ε₁ is negative for one polarisation and positive for another, and that is the widest of several such stretches. But to count as hyperbolic it has to be larger in size than ε₂ in both, and no such range is 0.05 eV wide. Within that stretch it comes nearest at 3.35 eV, where ε is 1.4 + 17i across c and −1.4 + 17i along c."]}, "run_times": {"this_property": ["r²SCAN single point with independent-particle optics (8 atoms, 490 k-points, 245-point k-mesh for the optics, 105 bands, k·p interpolation between the k-points): 82 s on 4 vCPUs (Intel Xeon)."]}}